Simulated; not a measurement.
{"formula": "MoSeS", "space_group": "P6_3mc", "property": "point defect", "of": {"defect": "Nb on Mo's site"}, "method": {"name": "DD-RSH-CAM supercell at one k-point, with the atoms held where r²SCAN+rVV10 left them after a search in PBEsol, and corrected for its size", "program": "VASP 6.6.1, with our DFT code for the band gap and the permittivities, and pydefect 0.10.1 for the correction", "known_error": "Four deep acceptors' levels were 0.4 to 1.2 eV deeper than measured."}, "notes": ["Charges from +1 to −1 were calculated, in a supercell of 54 atoms whose images lie 9.7 Å apart. There, at one mean-value k-point, away from Γ, VASP relaxed eight defect structures with PBEsol, and then, with r²SCAN+rVV10, the best at each charge that the defect held. A relaxation stops, often at its first step in the second functional, once it is predicted to gain under 4 meV more in the first or 8 meV in the second, and that gain is counted. One that runs out of steps may have up to 50 meV left. The size correction (after Kumagai and Oba) uses a static permittivity of 6.4 to 15.8 by axis.", "VASP then ran DD-RSH-CAM on three of the defect's structures and on the perfect cell, with the atoms held. Those are the states that were stable in r²SCAN or might become so, and the hybrid hasn't tested any other charge. The valence-band top is the perfect cell's highest level, moved by r²SCAN's step from its k-point to the true top, and the gap of 1.3 eV is DD-RSH-CAM's by our DFT code. DD-RSH-CAM's share of exact exchange falls from 100% at short range to 8% at long range, which is the inverse of the crystal's electronic permittivity, and is half way between at 0.4 Å. Where a band edge is made of d levels whose shell isn't full, DD-RSH-CAM's gap can be far too wide: by 1 to 3 eV in the monoxides from MnO to NiO (Liu et al., 2020, J. Phys.: Condens. Matter 32, 015502). In our tests it is 0.7 eV too wide in TiO₂, whose shell is empty, and in LiCoO₂, whose cobalt has no moment, it is 6.5 eV where HSE06 gives 4.2.", "Where Nb has a partly filled d or f shell, its levels are less sure, since its structures and spins are r²SCAN's, and a hybrid too can misplace such a shell.", "Only the nearest neighbours are listed, so longer bonds may be left out."], "caution": "Some of these results are doubtful; see the notes after them.", "structure": {"cell": {"a": 3.238, "c": 12.733}, "sites": [["Mo", "2b", "1/3", "2/3", 0], ["Se", "2b", "1/3", "2/3", 0.367], ["S", "2b", "1/3", "2/3", 0.6195]], "relaxed_in": "r²SCAN+rVV10", "starting_structure": "a calculated one from the Open Quantum Materials Database"}, "values": {"host_band_gap_eV": 1.34, "stable_charges": [0, -1], "transition_levels": [{"charges": "0/-1", "above_valence_band_eV": null, "below_conduction_band_eV": null}]}, "ground_state": {"method": "r²SCAN+rVV10", "program": "our DFT code", "energy_above_hull_meV_per_atom": 6, "magnetic_order": "none"}, "notes_on_the_results": {"notes": ["A carrier that is widely spread in r²SCAN isn't shown to be localised in the hybrid. In so small a cell its exchange with itself and the size correction then make its level too deep, so that isn't settled. In our tests such acceptors came out 0.15 to 0.35 eV deeper than measured.", "As the Fermi level rises through the gap, the defect's charge goes from 0 to −1. (0/−1) isn't settled, and came out 0.27 eV above the valence-band top and 1.06 eV below the conduction-band bottom. No positive state was found to be stable in the gap (though the crossing (+1/0) lies only 0.03 eV inside the valence band).", "Counting from the valence-band top, the study from r²SCAN+rVV10's energies, in HSE06's gap of 1.4 eV, has (0/−1) shallow, about 0.082 eV from the valence-band top by a hydrogen-like model.", "At a charge of 0, with one unpaired electron and 69% of the atoms' spin on seven Mo and one Nb, it has 3 S at 2.45 Å and 3 Se at 2.57 Å, where Mo had 3 S at 2.41 Å and 3 Se at 2.52 Å. At a charge of −1, it has 3 S at 2.46 Å and 3 Se at 2.57 Å, where Mo had 3 S at 2.41 Å and 3 Se at 2.52 Å.", "The remaining notes are on the crystal's structure and ground state.", "At its size, the gap in r²SCAN+rVV10 is typically 20 to 40% too narrow, by our tests, and can be under half the real one."]}, "run_times": {"this_property": ["Our DFT code, r²SCAN DFPT permittivity and Born charges with their ground state (6 atoms, 243 k-points, further k-points of its own for the field's response): 13 s on 4 vCPUs (AMD EPYC).", "Our DFT code, RPA@r²SCAN dielectric matrix at one q-point with its ground state (6 atoms, 9 k-points, 1,038 empty bands, 150 eV screening cutoff): 28 s on 16 vCPUs (AMD EPYC).", "Our DFT code, DD-RSH-CAM single point, 2 runs (6 atoms, 243 k-points): 35 s each on 16 vCPUs (AMD EPYC).", "Our DFT code, DD-RSH-CAM's screened stand-in single point with band energies (6 atoms, 243 k-points, bands at 1 k-point): 48 s on 16 vCPUs (AMD EPYC).", "Our DFT code, r²SCAN single point, 2 runs (6 atoms): 5 s (98 k-points) and 7 s (432 k-points) on 4 vCPUs (AMD EPYC).", "Our DFT code, r²SCAN single point with band energies, 4 runs (6 atoms): from 6 s (243 k-points, bands at 4 k-points) to 13 s (300 k-points, bands at 124 k-points) on 4 vCPUs (AMD EPYC), summing to 35 s.", "Our DFT code, HSE06 single point with band energies (6 atoms, 243 k-points, bands at 1 k-point): 30 s on 16 vCPUs (AMD EPYC).", "Our DFT code, HSE06 single point (6 atoms, 243 k-points): 23 s on 16 vCPUs (AMD EPYC).", "Our DFT code, r²SCAN DFPT Γ-point phonons, permittivity and Born charges with their ground state (6 atoms, 243 k-points, further k-points of its own for the field's response): 23 s on 16 vCPUs (AMD EPYC).", "pydefect, finite-size charge corrections, 10 runs: 2 to 4 s each on 4 vCPUs, summing to 28 s.", "Its runs, timed or not, include those on the perfect crystal, and the semilocal search for the defect's structures."]}}